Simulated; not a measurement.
{"formula": "Bi2CuMnO6", "space_group": "C2/m", "property": "magnetic ordering temperature, exchange couplings and magnons", "method": {"name": "r²SCAN+U (U = 3 eV on Cu and 1.7 eV on Mn) fit to collinear orders' energies, with a classical Monte Carlo", "program": "The DFT code and UppASD 6.0.2", "known_error": "On oxides and fluorides with a U it was mostly too low, and came within a quarter of the measured ordering temperature for 7 of 9 in our first test but only 1 of 11 in a second, where it gave 0.1 to 2 times the measured one, and it was far too high for a ferromagnetic iodide."}, "notes": ["These values belong to the calculated collinear order, which may well not be the real one, and another order would have others.", "The couplings are from the energies of collinear orders, with the relaxed crystal held. 22 runs were made, in cells of up to 20 atoms. The k-meshes have 36 to 72 points.", "Without a U, this fit gave KCuF₃ five times its measured temperature, so with spins on Cu its temperatures may be far too high.", "The model leaves out anisotropy, which can hold a collinear order against a small gain.", "The Curie–Weiss temperature is much rougher than an ordering temperature, and can have the wrong sign where couplings compete.", "A coupling's neighbours are the number of such pairs that an atom of its first site has, on average.", "With a U the couplings and magnons may still be too strong. Classical spins order too low, which can hide that in the temperature.", "The values leave out spin–orbit coupling.", "The remaining notes are on the crystal's structure and ground state.", "In our tests on ten oxides and oxychlorides of divalent Cu, the gap in r²SCAN with a U missed measured ones by 0.4 eV on average, and was from 1.0 too narrow to 0.4 too wide.", "r²SCAN+U can choose the wrong magnetic order, or give one to a crystal that really has none.", "Where Cu is beyond divalent, the gap and the moments can be false: r²SCAN with a U gave both to LaCuO₃, whose films are paramagnetic metals (Wang et al., arXiv:2504.07369, 2025)."], "caution": "Some of these results are doubtful; see the notes after them.", "structure": {"cell": {"a": 9.879, "b": 5.294, "c": 5.118, "beta": 114.85}, "sites": [["Bi", "4i", 0.2485, 0, 0.7277], ["Cu", "2a", 0, 0, 0], ["Mn", "2d", 0, 0.5, 0.5], ["O", "4i", 0.3056, 0, 0.2037], ["O", "8j", 0.0709, 0.2546, 0.3074]], "relaxed_in": "r²SCAN+U (U = 3 eV on Cu and 1.7 eV on Mn)", "starting_structure": "a calculated one from the Alexandria database"}, "values": {"neel_temperature_K": null, "mean_field_temperature_K": null, "curie_weiss_temperature_K": 4.5, "model_keeps_the_order": false, "magnon_bandwidth_meV": null, "mean_spins_with_what_they_induce_μB": {"Cu": 1.0, "Mn": 3.0}, "chief_couplings": [{"pair": "Cu–Mn", "distance_Å": 3.68, "neighbours": 4, "spins": "half opposed", "J_meV": 0.64}, {"pair": "Cu–Mn", "distance_Å": 4.51, "neighbours": 2, "spins": "half opposed", "J_meV": -0.35}, {"pair": "Cu–Mn", "distance_Å": 6.45, "neighbours": 2, "spins": "half opposed", "J_meV": -0.34}, {"pair": "Cu–Cu", "distance_Å": 5.12, "neighbours": 2, "spins": "opposed", "J_meV": 0.43}, {"pair": "Cu–Cu", "distance_Å": 7.36, "neighbours": 4, "spins": "opposed", "J_meV": -1.62}, {"pair": "Mn–Mn", "distance_Å": 5.12, "neighbours": 2, "spins": "opposed", "J_meV": 1.17}, {"pair": "Mn–Mn", "distance_Å": 5.29, "neighbours": 2, "spins": "parallel", "J_meV": -1.46}, {"pair": "Mn–Mn", "distance_Å": 5.6, "neighbours": 4, "spins": "parallel", "J_meV": 0.84}, {"pair": "Mn–Mn", "distance_Å": 6.03, "neighbours": 4, "spins": "opposed", "J_meV": -0.41}]}, "ground_state": {"method": "r²SCAN+U", "program": "dft", "energy_above_hull_meV_per_atom": 74, "magnetic_order": "antiferromagnetic"}, "notes_on_the_results": {"notes": ["They are fitted to E = −Σ J e·e over pairs of unit vectors, so a positive J favours parallel spins. There are 13 couplings, out to 7.4 Å, which take in those of longer bonds. Of the couplings, 4 are too small to tell from none, and taken as none. The fit has no separate term for 2 bonds within that reach. The fit misses the energies by 0.26 meV per spin, where those energies span 7.5 meV per spin. So large a misfit could hide weak couplings that matter, so the results are rough. One of the orders lies 1.9 meV per spin below the calculated order.", "All of one atom's couplings add up to: Cu +5.63, Mn −0.24 meV. In such a sum each counts as positive where it favours this order. In the model, parallel spins lie 1.9 meV per spin above this order, with the structure held.", "Cooled in UppASD, the model ends in a spiral or canted state, 2.5 meV per spin below this order. That gain is 65.3% of the cooled state's energy. In that state the Mn–Mn pairs at 5.12 Å that are opposed in this order have a mean cosine of +1.00, and the Mn–Mn pairs at 5.29 Å that are parallel in this order have a mean cosine of −0.98.", "In a classical Monte Carlo (UppASD) the cooled state orders at 22 K, against 31 K in mean field. Since that state isn't the collinear order that was calculated, neither of its temperatures is given as a value.", "With the same couplings, quantum spins that all had one S would have mean-field and Curie–Weiss temperatures (S + 1)/S times as large as these classical ones. But the model's moments differ in size, and if the real spins do too, no such factor holds."]}, "run_times": {"this_property": ["r²SCAN+U single point, 14 runs (spin-polarised): from 14 s (10 atoms, 72 k-points) to 33 s (20 atoms, 50 k-points) on 4 vCPUs (AMD EPYC), summing to 5.5 min.", "r²SCAN+U single point, 8 runs (20 atoms, spin-polarised): from 8 s (50 k-points) to 25 s (45 k-points) on 16 vCPUs (AMD EPYC), summing to 1.8 min.", "UppASD, classical Heisenberg Monte Carlo temperature scan with the model's ground state (4 spins and 34 couplings per cell, supercells of some thousands of spins): 20 s on 16 vCPUs (Intel Xeon).", "Together these used 55 vCPU-minutes."]}}